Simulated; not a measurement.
{"molecule": "SiMe3(iBu)", "what": "The cross section and rate for the ionisation of isobutyltrimethylsilane by electrons, with its polarisability, in the gas", "formula": "C7H18Si", "ligands": {"Me": "methyl", "iBu": "isobutyl"}, "about": "Each species is calculated as one molecule in vacuum, in its lowest form found. Molecules are chosen to fill series, and some have never been made.", "series": ["The ions of Si(iBu)X3, in the gas", "The ions of SiMe3X, in the gas"], "method": {"structure": "The lowest form found of the neutral, a singlet, from starts that the learned potential OrbMol-v2 proposed. It was relaxed in ωB97X-D3(BJ), in PySCF.", "cross_section": "The binary-encounter-Bethe (BEB) model of Kim and Rudd (Phys. Rev. A 50, 3954), a formula with no fitted constant, on the binding and kinetic energies of Hartree–Fock orbitals from PySCF 2.15.1. Those are in def2-TZVP. The level with the largest share (98%) of the orbital that ωB97X-D3(BJ)'s ion lacks is moved to ωB97M-V's vertical ionisation energy, as is any that lies above that, and the others keep Hartree–Fock's energies, which are often too deep. The rates depend strongly on those levels, so they're rougher than the peak. It's the total over all the ions that a collision gives, but leaves out excitation followed by autoionisation. Orbitals of like energies are listed together. Atoms beyond Ne have that basis uncontracted, and SBKJC core potentials, after Huo and Kim (Chem. Phys. Lett. 319, 576). Ionisation from those cores is left out.", "on_G₀W₀'s_levels": "The same sum, on ωB97X-D3(BJ)'s orbitals in that basis, with their binding energies from PySCF's G₀W₀ (density-fitted, by analytic continuation), and with no level moved. Each estimates a band of the photoelectron spectrum, without spin–orbit coupling, though beyond about 20 eV a real band often breaks up into satellites. Levels that DFT puts deeper than 40 eV only keep DFT's energies, and are marked so. A level's make-up is Löwdin's, in the free atoms' orbitals.", "dipole_and_polarisability": "ωB97M-V without its VV10 term, in PySCF, with all electrons in x2c-TZVPPall and diffuse functions. The polarisability is the electronic part alone, from the dipole in small static fields."}, "checks_against_measurements": ["On 13 measured peak cross sections of main-group molecules (etchants, CO2 and halides of Si, Ga, Ge and Sn), BEB on Hartree–Fock's levels is off by a mean of 1.54 Å² (20.6%), and it misses the limits that were set beforehand (20% in values, 50% in their differences, and 85% of those with the right sign). Its mean signed error is -9.8%, and its largest is 3.71 Å². Its differences between related molecules are 38% off, and 10 of the 11 that are clearly not zero have the right sign. On those 13, BEB on G₀W₀'s levels is off by 22.7%, and misses the limits too. On 7 more (alcohols, oxides of nitrogen and C2H2), which are too few to judge, the two are off by 12.5% and 20.6%, or 16.1% and 19.5% with a rough value for SiMe4.", "The rates, and the cross sections away from the peak, aren't checked.", "On 240 measured photoelectron bands up to 20 eV, of 50 small closed-shell molecules with no metal (matched in order), G₀W₀ is off by a mean of 0.24 eV (1.6%) and at most 1.0 eV, which passes the limit of 3% that was set beforehand. On 58 measured first bands of closed shells, many with heavy atoms, G₀W₀ is off by a mean of 0.15 eV (1.3%) and at most 0.5 eV, which passes the limit of 3% that was set beforehand. Radicals' aren't checked.", "On 16 measured polarisabilities (of hydrides, halides, three metallocenes and OsO4), ωB97M-V is off by a mean of 0.31 Å³ (3.6%), which passes the limit of 6% that was set beforehand, as do its trends. It had no case like this one, so this counts as unchecked."], "vertical_ionisation_energy_eV": {"ωB97M-V": 9.77, "PBE0-D3(BJ)": 9.48, "r²SCAN-D4": 9.28, "B2GP-PLYP-D3(BJ)": 9.73, "CCSD(T)": 9.89}, "Hartree–Fock_orbitals_[binding_eV,kinetic_eV,electrons]": [[10.9, 32.0, 2, "moved to the ionisation energy"], [11.5, 29.3, 4], [12.4, 29.7, 2], [12.6, 33.5, 2], [13.2, 30.9, 2], [14.1, 27.1, 4], [14.4, 26.6, 4], [14.7, 26.0, 4], [15.1, 24.1, 4], [15.6, 24.0, 2], [16.2, 24.6, 2], [16.7, 23.1, 2], [17.3, 22.2, 2], [20.8, 32.6, 2], [24.9, 33.8, 8], [26.3, 28.1, 2], [29.3, 34.0, 2], [304.9, 435.9, 14]], "BEB_cross_section_Å²": {"10 eV": 0.0306, "12 eV": 0.421, "15 eV": 2.14, "20 eV": 7.4, "30 eV": 15.0, "50 eV": 21.3, "70 eV": 22.6, "100 eV": 21.9, "200 eV": 17.1, "500 eV": 9.92, "1000 eV": 5.98}, "its_peak": {"eV": 73, "Å²": 22.6}, "BEB_rate_coefficient_for_Maxwellian_electrons_m³_per_s": {"kT = 2 eV": {"value": 3.5e-16, "with_the_methods'_highest_and_lowest_ionisation_energies": [3.4e-16, 4e-16]}, "kT = 3 eV": {"value": 3.4e-15, "with_the_methods'_highest_and_lowest_ionisation_energies": [3.3e-15, 3.6e-15]}, "kT = 5 eV": {"value": 2.5e-14, "with_the_methods'_highest_and_lowest_ionisation_energies": [2.5e-14, 2.6e-14]}, "kT = 10 eV": {"value": 1.5e-13, "with_the_methods'_highest_and_lowest_ionisation_energies": [1.5e-13, 1.5e-13]}}, "on_G₀W₀'s_levels": {"G₀W₀_levels_[binding_eV,kinetic_eV,electrons,make-up]": [[10.1, 32.7, 2, "71% C 2p"], [10.7, 30.0, 4, "70% C 2p"], [11.7, 30.3, 2, "53% C 2p, 44% H 1s"], [11.8, 34.1, 2, "74% C 2p, 22% H 1s"], [12.4, 31.4, 2, "67% C 2p, 29% H 1s"], [13.3, 27.8, 4, "59% C 2p, 38% H 1s"], [13.7, 26.9, 6, "61% C 2p, 36% H 1s"], [14.1, 25.9, 4, "62% C 2p, 34% H 1s"], [14.5, 24.1, 4, "60% C 2p, 30% H 1s"], [15.1, 24.9, 2, "66% C 2p, 28% H 1s"], [15.4, 23.7, 2, "64% C 2p, 22% H 1s"], [16.0, 22.4, 2, "65% C 2p"], [18.7, 33.2, 2, "36% C 2p, 32% H 1s"], [21.8, 34.5, 6, "50% C 2s, 35% H 1s"], [22.2, 34.8, 2, "48% C 2s, 33% H 1s"], [22.9, 28.2, 2, "48% C 2s, 31% H 1s"], [25.2, 34.6, 2, "64% C 2s, 21% H 1s"], [279.0, 435.5, 14, "99% C 1s", "DFT's"]], "BEB_cross_section_Å²": {"12 eV": 0.587, "15 eV": 3.09, "20 eV": 9.16, "30 eV": 17.7, "50 eV": 24.1, "70 eV": 25.2, "100 eV": 24.2, "200 eV": 18.8, "500 eV": 10.8, "1000 eV": 6.49}, "its_peak": {"eV": 70, "Å²": 25.2}, "BEB_rate_coefficient_for_Maxwellian_electrons_m³_per_s": {"kT = 2 eV": 4.6e-16, "kT = 3 eV": 4.4e-15, "kT = 5 eV": 3.2e-14, "kT = 10 eV": 1.7e-13}, "agreement": "Its first level, at 10.12 eV, is 4% above ωB97M-V's vertical ionisation energy. Its peak is 12% above that on Hartree–Fock's levels, and its rate at kT = 3 eV is 29% above theirs."}, "in_ωB97M-V": {"dipole_moment_D": 0.09, "mean_polarisability_Å³": 17.0}, "atoms_in_ωB97X-D3(BJ)_Å": "Si 0.000 0.000 0.000; C -0.023 -0.144 1.871; H 0.943 0.158 2.306; H -0.804 0.501 2.307; H -0.228 -1.179 2.188; C 0.438 1.772 -0.437; H -0.327 2.467 -0.054; H 1.401 2.051 0.021; H 0.523 1.933 -1.522; C 1.297 -1.166 -0.691; H 2.289 -0.937 -0.269; H 1.374 -1.091 -1.787; H 1.060 -2.213 -0.441; C -3.249 -1.425 -2.408; C -1.821 -0.967 -2.090; C -1.365 0.099 -3.090; C -1.708 -0.485 -0.633; H -3.580 -2.213 -1.713; H -3.955 -0.582 -2.317; H -3.328 -1.821 -3.434; H -1.156 -1.843 -2.208; H -1.504 -0.243 -4.128; H -1.945 1.029 -2.961; H -0.300 0.350 -2.963; H -2.075 -1.283 0.036; H -2.393 0.370 -0.474", "run_times": ["ωB97X-D3(BJ) relaxations of a neutral species, with its vibrations, and its single points in four functionals and with spin–orbit coupling, and its ions at that structure, its Hartree–Fock orbitals and its dipole in small fields, in PySCF (26 atoms): 1,249 s on 8 vCPUs (AMD EPYC).", "ωB97X-D3(BJ) single points of a neutral and its cation, with the neutral's Hartree–Fock orbitals and G0W0 levels, in PySCF (26 atoms): 121 s on 8 vCPUs (AMD EPYC)."]}